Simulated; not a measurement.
{"formula": "Zr6PdZn5", "space_group": "Immm", "property": "magnetic ground state among collinear orders", "method": {"name": "r²SCAN", "program": "dft", "known_error": "On metals with no moment on V to Ni or in an f shell in our tests, it told rightly whether a magnet has a net moment or is an antiferromagnet in 4 of 7, gave moments to 7 of 18 that have no magnetic order, and made weak magnets' moments several times too large. Its competing phases and elements may have used any of our builds. Put on one zero, their energies agreed within 0.13 meV per atom in nine of ten, but about one magnetic run in fifty ended in another state."}, "notes": ["The moments are spins alone, and a site's is that within a sphere whose radius is about 0.4 of its atom's shortest bond.", "A label such as Zr1 counts that element's sites, in the structure's order."], "caution": "Some of these results are doubtful; see the notes after them.", "structure": {"cell": {"a": 4.726, "b": 6.605, "c": 14.192}, "sites": [["Zr", "4g", 0, 0.2519, 0], ["Zr", "8l", 0, 0.2491, 0.3328], ["Pd", "2b", 0, 0.5, 0.5], ["Zn", "2c", 0.5, 0.5, 0], ["Zn", "4i", 0, 0, 0.1665], ["Zn", "4j", 0.5, 0, 0.3325]], "relaxed_in": "r²SCAN", "starting_structure": "a calculated one from the Alexandria database"}, "values": {"magnetic_order": "antiferromagnetic", "kind_of_order_is_decided_in_this_method": false, "net_moment_μB_per_formula_unit": 0.0, "site_moments_μB": {"Zr1": [0.19, -0.19], "Zr2": [0.06, -0.06], "Pd": [0.21, -0.21]}, "list_of_orders": [{"order": "the ground state's order (spins opposed in none of the Zr1–Zr1 pairs at 3.28 Å and half of the Pd–Zr1 pairs at 7.28 Å)", "energy_meV_per_magnetic_atom": -2.5}, {"order": "parallel spins", "energy_meV_per_magnetic_atom": 0}, {"order": "spins opposed in all of the Zr1–Zr1 pairs at 3.28 Å and 1/4 of the Pd–Zr1 pairs at 7.28 Å", "energy_meV_per_magnetic_atom": 0.1}]}, "ground_state": {"method": "r²SCAN", "program": "dft", "energy_above_hull_meV_per_atom": 48}, "notes_on_the_results": {"notes": ["By their coarse meshes of k-points, the list's energies can be several meV off.", "The magnetic order is undecided, since the lowest states are too close to rank with confidence. One of them has a net moment of 1.4 μB per formula unit, and the values are for another. Spins are parallel out to 6.60 Å, and opposed in half of the Pd–Zr1 pairs at 7.28 Å and in all of the Zr1–Zr1 pairs at 7.48 Å. The spins form alternating (001) layers, 7.1 Å apart. DFT often gives a metal weak moments that the real one lacks, so this one's may not be real.", "This is the lowest state found from 12 collinear starts. The list's distances and energies, per magnetic atom, are from rougher runs with fewer k-points, on the structure relaxed from parallel spins. With the full k-points, and relaxed only where that promised a gain, this state lies 1.4 meV per magnetic atom below parallel spins. Relaxing this order promised next to no gain, so its structure is the one to which the parallel start relaxed. The list leaves out the state without moments, which lies at +0.9. The atoms that count as magnetic here are 1/3 of the Zr and all of the Pd."]}}